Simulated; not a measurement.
{"formula": "Nb4Ge2CN", "space_group": "P-3m1", "property": "electric field gradients and quadrupole couplings", "method": {"name": "r²SCAN", "program": "dft", "known_error": "In our tests on 74 crystals, 83 quadrupole couplings of various elements lay typically 10% from the measured ones, and within 25% four times in five, though small ones can be far off."}, "caution": "Some of these results are doubtful; see the notes after them.", "values": {"sites": null}, "structure": {"cell": {"a": 3.279, "c": 12.244}, "sites": [["Nb", "2d", "1/3", "2/3", 0.094], ["Nb", "2d", "1/3", "2/3", 0.4099], ["Ge", "2d", "1/3", "2/3", 0.7473], ["C", "1a", 0, 0, 0], ["N", "1b", 0, 0, 0.5]], "relaxed_in": "r²SCAN", "starting_structure": "a calculated one from the Open Quantum Materials Database"}, "ground_state": {"method": "r²SCAN", "program": "dft", "energy_above_hull_meV_per_atom": 86, "magnetic_order": "none"}, "notes_on_the_results": {"notes": ["The gradients are for atoms at rest. Vzz is the tensor's principal value of largest size, in 10²¹ V/m², and η its asymmetry. C_Q is the size of eQVzz/h, for ⁹³Nb, which has spin 9/2 and Q = −320 mb (Stone, IAEA, INDC(NDS)-0833, 2021). A site's number counts its element's sites in the structure's order. None is given as a value, since a gradient at Nb didn't settle.", "At Nb1, Vzz = +0.47 along c and η = 0, so ⁹³Nb has C_Q = 3.62 MHz and its highest NQR line at 0.603 MHz.", "The gradient at Nb2 didn't settle, since its Vzz of about −0.22 changes by 0.06 on a coarser mesh of k-points.", "By Löwdin's projections, Nb1's d orbitals hold 4.17 electrons, and dxy + dx²−y² − (dxz + dyz)/2 − dz² is −0.04, with z along the axis of Vzz. These counts move charge from anions to cations, so they compare only between sites with like neighbours, and to about 0.03 electron. A positive imbalance makes Vzz more positive, but uneven p orbitals, which aren't counted, often outweigh it.", "Vzz at other sites: Ge −12.4, C +0.04, N −0.08.", "At another element's site that isn't called unsure, a coarser mesh of k-points may change the gradient by up to a quarter, or by 0.04 × 10²¹ V/m² where it is small."]}, "run_times": {"this_property": ["r²SCAN single point with electric field gradients (8 atoms, 4,375 k-points): 7 s on 16 vCPUs (AMD EPYC).", "r²SCAN single point with electric field gradients (8 atoms, 1,764 k-points): 50 s on 4 vCPUs (Intel Xeon).", "r²SCAN single point (8 atoms, 900 k-points): 33 s on 4 vCPUs (Intel Xeon).", "Together these used 7.4 vCPU-minutes."]}}